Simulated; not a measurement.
{"formula": "RbK2Cu3P2", "space_group": "R-3m", "property": "effective masses", "method": {"name": "r²SCAN without spin–orbit coupling or phonons, as the bare bands' conductivity masses, averaged over each edge's carriers at 300 K", "program": "The DFT code and BoltzTraP2 26.3.1", "known_error": "In our tests against HSE06 with spin–orbit coupling, r²SCAN's mean masses were 8% off for the electrons of 12 semiconductors and 13% off for the holes of nine, which were mostly too light."}, "notes": ["A carrier's mass is the harmonic mean over directions.", "The distance to the next band is the least at one k-point, among the states within 0.1 eV of the edge.", "Spin–orbit coupling splits a degenerate valence top, and can make the holes' density-of-states mass lighter.", "Coordinates of k are in the reciprocal axes of the conventional cell.", "The remaining notes are on the crystal's structure and ground state.", "The gap in r²SCAN is typically 20 to 30% too narrow, by our tests."], "caution": "Some of these results are doubtful; see the notes after them.", "structure": {"cell": {"a": 5.714, "c": 20.111}, "sites": [["Rb", "3a", 0, 0, 0], ["K", "6c", 0, 0, 0.4089], ["Cu", "9d", 0.5, 0, 0.5], ["P", "6c", 0, 0, 0.2416]], "relaxed_in": "r²SCAN", "starting_structure": "a calculated one, made by putting other elements into a structure from the Materials Project or the Crystallography Open Database and relaxing it with the learned potential PET-OMat"}, "values": {"electron_mass_mₑ": 0.44, "electron_masses_by_direction_mₑ": {"in the ab plane": 0.38, "along c": 0.62}, "electron_density_of_states_mass_mₑ": 1.1, "effective_density_of_conduction_states_at_300_K_per_cm3": 2.9e+19, "conduction_bottom_at": "zone-boundary point k = (0, 0.5, 1)", "distance_to_the_next_conduction_band_eV": 0.46, "hole_mass_mₑ": 1.2, "hole_masses_by_direction_mₑ": {"in the ab plane": 0.94, "along c": 2.7}, "hole_density_of_states_mass_mₑ": 2.3, "effective_density_of_valence_states_at_300_K_per_cm3": 8.5e+19, "valence_top_at": "zone-boundary point k = (0, 0, 1.5)", "distance_to_the_next_valence_band_eV": 0.0}, "ground_state": {"method": "r²SCAN", "program": "dft", "energy_above_hull_meV_per_atom": 0, "magnetic_order": "none"}, "notes_on_the_results": {"notes": ["Two bands meet at the valence top, to within 5 meV.", "HSE06 puts the valence top at zone-boundary point k = (0, 0.5, 1), so the holes' masses may differ from these."]}, "run_times": {"this_property": ["r²SCAN single point with band energies (8 atoms, 4×4×4 k-mesh, bands at 40 k-points): 9 s on 4 vCPUs (AMD EPYC).", "r²SCAN single point with band energies, 5 runs (8 atoms, 4×4×4 k-mesh): from 5 s (bands at 215 k-points) to 13 s (bands at 172 k-points) on 16 vCPUs, summing to 40 s.", "BoltzTraP2, band interpolation and Boltzmann transport (8 atoms, 3 bands, 652 irreducible k-points): 29 s on 4 vCPUs (AMD EPYC).", "Together these used 13 vCPU-minutes."]}}